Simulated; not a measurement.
{"formula": "Ba3AlP3", "space_group": "Pnma", "property": "Bader charges", "method": {"name": "r²SCAN+rVV10, with Bader's analysis of the density", "program": "our DFT code", "known_error": "In our tests on over 100 crystals, our DFT code's and VASP's mean charges of an element differed by 0.01 e in the median, and by about 0.3 e at most, in perchlorates, where our DFT code's match a calculation with all the electrons."}, "notes": ["Sites are numbered by element in the order of the structure's list, and are given only where an element's atoms differ by 0.05 e or more.", "A Bader charge is not an oxidation state: in a salt it's usually smaller, and in an alloy it also counts how the atoms share the space.", "Our own script averages the atoms' charges, and gives any maximum of the density on a bond between two like atoms of a non-metal or metalloid to those atoms."], "caution": "The crystal's structure or ground state is in some doubt; see the notes after the results.", "values": {"mean_charges_e": {"Ba": 1.31, "Al": 1.95, "P": -1.96}, "charges_of_unlike_sites_e": {"Ba1": 1.35, "Ba2": 1.28, "Ba3": 1.29}, "mean_basin_volumes_Å3": {"Ba": 28.4, "Al": 8.3, "P": 38.3}}, "structure": {"cell": {"a": 13.628, "b": 4.409, "c": 13.87}, "sites": [["Ba", "4c", 0.0864, 0.25, 0.1055], ["Ba", "4c", 0.2756, 0.25, 0.3038], ["Ba", "4c", 0.3692, 0.25, 0.9977], ["Al", "4c", 0.0582, 0.25, 0.7069], ["P", "4c", 0.0296, 0.25, 0.3411], ["P", "4c", 0.0813, 0.25, 0.8773], ["P", "4c", 0.2199, 0.25, 0.6318]], "relaxed_in": "r²SCAN+rVV10", "starting_structure": "a guess, made by putting other elements into a known structure and scaling its cell"}, "ground_state": {"method": "r²SCAN+rVV10", "program": "our DFT code", "energy_above_hull_meV_per_atom": 39, "magnetic_order": "none"}, "notes_on_the_results": {"notes": ["The remaining notes are on the crystal's structure and ground state.", "The crystal's relaxation moved far from the starting structure.", "The crystal lies 39 meV per atom above another structure of this formula, a measured one (COD 1540504) in space group Cmce.", "At its size, the gap in r²SCAN+rVV10 is typically 20 to 40% too narrow, by our tests, and can be under half the real one."]}, "run_times": {"this_property": ["Our DFT code, r²SCAN+rVV10 single point with Bader charges (28 atoms, 48 k-points): 27 s on 16 vCPUs (Intel Xeon)."]}}